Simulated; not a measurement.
{"formula": "BaBiO3", "space_group": "P2_1/c", "property": "spin–orbit splittings at the band edges", "method": {"name": "r²SCAN with spin–orbit coupling", "program": "dft", "known_error": "In our tests on 11 semiconductors with no atom heavier than tellurium, r²SCAN's split-off energies were typically 5% under the measured ones (in Carrier and Wei, arXiv:cond-mat/0403409), while its gaps are usually too narrow, and its spin splittings have had only one test against measurement (Sakano et al., arXiv:1205.3005)."}, "notes": ["The bands, and so the gap, were made self-consistent with spin–orbit coupling, with no atom moved.", "The crystal has an inversion, which with time reversal keeps every level twofold, so no band's spins are split.", "Coordinates of k are in the reciprocal axes of the conventional cell."], "caution": "Some of these results are doubtful; see the notes after them.", "structure": {"cell": {"a": 6.2, "b": 6.155, "c": 10.645, "beta": 125.31}, "sites": [["Ba", "4e", 0.243, 0.0103, 0.7491], ["Bi", "2a", 0, 0, 0], ["Bi", "2d", 0.5, 0, 0.5], ["O", "4e", 0.187, 0.2455, 0.461], ["O", "4e", 0.2127, 0.7295, 0.4616], ["O", "4e", 0.3102, 0.0071, 0.2395]], "relaxed_in": "r²SCAN", "starting_structure": "a measured one from the Crystallography Open Database"}, "values": {"r²SCAN_gap_without_the_coupling_eV": 0.31, "r²SCAN_gap_with_the_coupling_eV": 0.23, "valence_top_at": "near k = (0.5, 0.49, 0)", "conduction_bottom_at": "zone-boundary point k = (0.5, 0, 0)", "valence_spin_splitting_meV": 0, "valence_spin_splitting_coefficient_α_eV_Å": 0, "conduction_spin_splitting_meV": 0, "conduction_spin_splitting_coefficient_α_eV_Å": 0}, "ground_state": {"method": "r²SCAN", "program": "dft", "energy_above_hull_meV_per_atom": 0, "magnetic_order": "none"}, "notes_on_the_results": {"notes": ["In so narrow a gap the coupling may have inverted the bands, which this calculation doesn't check.", "Without the coupling, neither edge is a threefold level that lies clear of the other bands, so no split-off energy is given.", "The remaining notes are on the crystal's structure and ground state.", "In r²SCAN, a gap as narrow as this crystal's is often half the real one, or less."]}, "run_times": {"this_property": ["r²SCAN+SOC single point with band energies (20 atoms, 48 k-points, with a search for the band edges): 19 min on 16 vCPUs (Intel Xeon)."]}}